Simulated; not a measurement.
{"formula": "Ca2RhP", "space_group": "R3m", "property": "plasma frequency and Fermi velocity", "method": {"name": "r²SCAN+rVV10", "program": "The DFT code and BoltzTraP2 26.3.1", "known_error": "In our tests on 28 metals, its plasma frequencies missed the measured ones by 13% in the median and were mostly too high, most of all in the magnets Fe and FeSn, at 1.7 and 2.6 times the measured."}, "notes": ["BoltzTraP2 interpolated the bands from 4336 irreducible k-points. The sums over the Fermi surface are at 300 K, without spin–orbit coupling. The plasma frequency is Drude's, unscreened. All electrons are taken to have one mean free path λ, which isn't calculated. Correlations that make electrons heavier are left out."], "structure": {"cell": {"a": 4.04, "c": 22.434}, "sites": [["Ca", "3a", 0, 0, 0], ["Ca", "3a", 0, 0, 0.1688], ["Rh", "3a", 0, 0, 0.4173], ["P", "3a", 0, 0, 0.7515]], "relaxed_in": "r²SCAN+rVV10", "starting_structure": "a calculated one from the Alexandria database"}, "values": {"plasma_frequency_eV": 4.07, "rms_fermi_velocity_1e5_m_per_s": 5.42, "resistivity_times_mean_free_path_1e-16_ohm_m2": 17.9, "lowest_plasma_frequency_eV": 1.06, "highest_plasma_frequency_eV": 4.93, "resistivity_times_mean_free_path_along_best_axis_1e-16_ohm_m2": 12.4, "resistivity_times_mean_free_path_along_worst_axis_1e-16_ohm_m2": 163}, "ground_state": {"method": "r²SCAN+rVV10", "program": "dft", "energy_above_hull_meV_per_atom": 124, "magnetic_order": "none"}, "notes_on_the_results": {"notes": ["The plasma frequency is 4.93 eV in the ab plane and 1.06 along c, with a root mean square of 4.07. On their own k-mesh, these sums have 0.57 states per eV and atom at the Fermi level.", "The resistivity times λ is 12.4 × 10⁻¹⁶ Ω m² in the ab plane and 163 along c, with a harmonic mean of 17.9."]}, "run_times": {"this_property": ["r²SCAN+rVV10 single point with band energies, 2 runs (4 atoms, 500 k-points): 16 s (bands at 98 k-points) and 16 s (bands at 213 k-points) on 4 vCPUs (Intel Xeon).", "r²SCAN+rVV10 single point with band energies, 8 runs (4 atoms, 500 k-points): from 6 s (bands at 320 k-points) to 30 s (bands at 2,168 k-points) on 16 vCPUs (Intel Xeon), summing to 1.9 min.", "BoltzTraP2, band interpolation and Boltzmann transport, 4 runs (4 atoms, 2 bands): from 5 s (98 irreducible k-points) to 12 s (1,513 irreducible k-points) on 4 vCPUs, summing to 28 s.", "BoltzTraP2, band interpolation and Boltzmann transport (4 atoms, 2 bands, 4,336 irreducible k-points): 1.7 min on 32 vCPUs (AMD EPYC).", "Together these used 87 vCPU-minutes."]}}